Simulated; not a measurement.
{"formula": "V2Mo2O11", "space_group": "R-3m", "property": "orbital make-up of the electronic states", "method": {"name": "r²SCAN+rVV10, with Löwdin's projections of the states", "program": "our DFT code", "known_error": "In our tests on 61 crystals, our DFT code and VASP agreed within 0.05 eV on a centre and 1 point on a share nine times in ten, but another choice of orbitals often changes a share by 10 to 60% of itself, and typically moves a centre by 0.1 eV, or by 0.3 for an early metal's d and 0.7 for a metal's p."}, "notes": ["Our DFT code projects the states on free atoms' orbitals, made orthogonal by Löwdin's method, and our own script averages over energy, so counts and shares are approximate.", "A shell's centre is the mean energy of the middle 80% of its filled states, over all its element's atoms, and its marks are the means around their 10% and 90% points. Its count includes its share of the bonds, so a formally empty shell has one too.", "What a shell has below the lowest energy that is counted, as in the 2s bands of N, O and F, is left out, so its count can be short.", "Energies are from the valence-band top, and states are counted down to −12 eV. A shell may have gaps between its marks, so its centre is a mean and needn't be a level. Weight in a distant band can pull a mark far out, and the centre too.", "The shares of the highest filled and the lowest empty state are means over any states that are degenerate with them. Those within 0.3 eV can differ, since a flatter band nearby can outweigh that state.", "The rest of the states lies in shells that aren't named, such as most elements' outer s, or in no orbital, as between the atoms. Most metals' empty p shells aren't projected on, so their neighbours' counts and shares take in part of that weight."], "caution": "The crystal's structure or ground state is in some doubt; see the notes after the results.", "structure": {"cell": {"a": 5.393, "c": 24.456}, "sites": [["V", "6c", 0, 0, 0.1304], ["Mo", "6c", 0, 0, 0.387], ["O", "6c", 0, 0, 0.317], ["O", "9d", 0.5, 0, 0.5], ["O", "18h", 0.1559, 0.8441, 0.0795]], "relaxed_in": "r²SCAN+rVV10", "starting_structure": "a calculated one from the Open Quantum Materials Database"}, "values": {"filled_shells": {"V 3d": {"electrons_per_atom": 2.8, "centre_eV": -4.06, "lower_mark_eV": -5.6, "upper_mark_eV": -1.9}, "Mo 4d": {"electrons_per_atom": 3.4, "centre_eV": -3.86, "lower_mark_eV": -5.3, "upper_mark_eV": -2.3}, "O 2p": {"electrons_per_atom": 4.7, "centre_eV": -2.43, "lower_mark_eV": -5.0, "upper_mark_eV": -0.4}}, "shares_within_0.3_eV_of_the_valence_band_top_percent": {"O 2p": 98, "V 3d": 1, "the rest": 1}, "shares_within_0.3_eV_of_the_conduction_band_bottom_percent": {"V 3d": 79, "O 2p": 14, "Mo 4d": 5, "the rest": 1}, "shares_of_the_highest_filled_state_percent": {"O 2p": 99, "the rest": 1}, "shares_of_the_lowest_empty_state_percent": {"V 3d": 84, "Mo 4d": 9, "O 2p": 6, "the rest": 1}}, "ground_state": {"method": "r²SCAN+rVV10", "program": "our DFT code", "energy_above_hull_meV_per_atom": 114, "magnetic_order": "none"}, "notes_on_the_results": {"notes": ["The remaining notes are on the crystal's structure and ground state.", "At its size, the gap in r²SCAN+rVV10 is typically 20 to 40% too narrow, by our tests, and can be under half the real one."]}, "run_times": {"this_property": ["Our DFT code, r²SCAN+rVV10 single point with density of states (15 atoms, 7×7×7 k-mesh, 12×12×12 k-mesh for the density of states): 18 s on 16 vCPUs (AMD EPYC)."]}}